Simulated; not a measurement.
{"layers_of": "Cl", "formula": "Cl", "series": "Only the coverage changes.", "face": "D0₂₃-ZrAl₃(110)", "about": "Part of a network of reactions for the thermal atomic layer deposition of ZrAl3 on itself. The slab was cut from the crystal at rev-vdW-DF2's lattice (a = 4.007, c = 17.296 Å), and is 8.6 Å thick, with its lowest 57% of atoms held and Al outermost. In rev-vdW-DF2 it had the lowest surface energy of 26 endings of 5 low-index faces that aren't polar, each in its smallest cell, at chemical potentials midway between those of the film's equilibria with its two neighbouring solids. In rev-vdW-DF2's tests of this slab with Cl, CO and an adatom, a finer k-mesh than the energies' moved an energy of adsorption by up to 0.03 eV (1.9%), a wider cell (where the site was the same) by 0.01 eV (0.7%), and more held layers by 0.05 eV (3.6%), where the percentages are of those energies' mean size. The film is taken to be this form of the crystal, though it may grow in another, or be amorphous.", "method": "Plane-wave PAW DFT in our DFT code. rev-vdW-DF2 made the structures and vibrations, from starts that learned potentials proposed, and r²SCAN+rVV10, optB88-vdW and RPBE are single points on those structures. optB88-vdW is close kin to rev-vdW-DF2, so their agreement shows little. RPBE has no dispersion, so it binds large fragments too weakly, to the slab and to each other. A star marks what is adsorbed. Energies are electronic, with no zero-point energy unless they say so. PET-MAD ran with D3 dispersion. The slab is Al66Zr18, with its lowest 48 atoms held, in a cell of 1.47 nm² by 25 Å, with a dipole correction. Its k-mesh is 2×2 shifted for structures and 3×3 shifted for energies, which are extrapolated from a Gaussian smearing of 0.2 eV. Each energy had a search for lower electronic states. rev-vdW-DF2's also tested for a magnet, and the other methods have spin only where it found one. Each layer is the lowest that was found with every copy whole and touching the slab, and with no atom of the slab over about 1.8 Å from its site. It has to repeat with the cell, so an order that doesn't fit is missed. Copies may not come within bonding distance, of about 1.25 single bonds, except by metal, Si or B atoms, or as bare P. Nothing here tests a layer against breaking up, or against a compound of the film.", "known_errors": ["Against 9 binding energies of H, O and small molecules on Ru, Rh and Ir, derived from measurements, the mean absolute error was 0.33 eV (29% of the mean size) in rev-vdW-DF2, 0.49 (43%) in r²SCAN+rVV10, 0.33 (29%) in optB88-vdW and 0.29 (25%) in RPBE. In rev-vdW-DF2, all of them were too strong. RPBE's error is mostly that of NH₃ and two alkanes, which it binds too weakly or not at all. In rev-vdW-DF2, 7 differences between them of over 0.2 eV (0.61 on average) were 25% off, and 100% had the right sign. So rev-vdW-DF2 missed our pass mark (0.2 eV and 25%, with differences under 50% off and 85% right in sign). Trends between faces are barely tested. No measured case had a halogen, a precursor or a large ligand, or was on Mo or a compound.", "Against the 7 densest layers seen in vacuum on Ru and Rh, the mean absolute error was 0.10 of a layer (17% of the mean size) in rev-vdW-DF2, 0.14 (23%) in r²SCAN+rVV10, 0.10 (17%) in optB88-vdW and 0.08 (14%) in RPBE. Ours end where one more molecule binds by under 30 kT, partly at assumed temperatures, and Cl's and Br's were 56% and 31% too dense in rev-vdW-DF2, though slow sticking may limit the measured ones. Against 2 measured falls of binding with coverage on Ru, the mean absolute error was 0.18 eV (41% of the mean size) in rev-vdW-DF2, 0.15 (34%) in r²SCAN+rVV10, 0.18 (40%) in optB88-vdW and 0.07 (16%) in RPBE. So rev-vdW-DF2 met our pass mark (20% in the layers, and 0.2 eV and 50% in the falls). No measured case was of a large ligand, or on Mo or a compound.", "For 42 random fragments and faces, a search twice as long from another seed differed by 0.010 eV a copy on average over 216 counts (4% of their mean change with coverage), and 0.24 at worst, where no atom of the slab had moved by over 0.8 Å. Where one had, it was 0.037 eV a copy on average over 69 counts (11% of their mean change with coverage), and 0.23 at worst.", "In 54 random cases with no spin in the narrower cells, VASP's r²SCAN+rVV10 gave the changes in a copy's mean energy with coverage within 0.011 eV of this program's on average (2.4% of their mean size), and 0.05 eV at worst."], "search": "At each count the learned potential PET-MAD began 64 to 96 relaxations, of ordered and random arrangements and of changes to the lowest. Another learned potential also ranked the lowest, with short anneals. DFT relaxed up to 4 of each count, and a lower one may exist.", "reaction": "½ Cl2(g) → Cl*", "how_to_read": "A further copy's energy is the mean for those added since the row before. Structures have z from the clean slab's highest atom. Only the last listed copy vibrates, with everything else still, and it needn't be a typical one.", "clean_face_in_rev-vdW-DF2": {"sides_Å": [[12.13, 0.0], [-0.21, 12.12]], "repeats_of_its_smallest_cell": 3, "work_function_eV": 4.21, "highest_atoms_Å": "Zr 9.42 6.63 -1.50; Zr 5.44 2.59 -1.50; Zr 1.26 10.68 -1.50; Zr 10.65 1.44 -1.50; Zr 6.47 9.53 -1.50; Zr 2.50 5.49 -1.50; Al 0.51 3.47 -1.13; Al 8.45 11.56 -1.13; Al 4.48 7.51 -1.12; Al 7.44 4.61 -1.13; Al 3.46 0.57 -1.13; Al 11.41 8.65 -1.13; Al 4.97 5.06 0.00; Al 1.00 1.02 0.00; Al 8.94 9.10 0.00; Al 6.94 7.06 0.00; Al 2.97 3.02 0.00; Al 10.91 11.10 0.00; Al 12.02 6.06 -0.31; Al 8.05 2.02 -0.31; Al 3.87 10.10 -0.31; Al 10.03 4.04 -0.31; Al 5.85 12.12 -0.31; Al 1.88 8.08 -0.31"}, "layers": [{"copies": 1, "per_nm²": 0.7, "each_further_copy_eV": {"rev-vdW-DF2": -2.69, "r²SCAN+rVV10": -2.87, "optB88-vdW": -2.73, "RPBE": -2.43, "range": "0.44 eV, 16% of their mean size (0.18 eV without RPBE)", "signs": "agree"}, "in_rev-vdW-DF2": {"copies_by_their_bonds": {"Cl to 2 Al": 1}, "bonds_to_the_slab_Å": {"Cl–Al": "2.38"}, "mean_bader_charge_e": -0.88, "work_function_eV": 4.3, "largest_move_of_a_slab_atom_Å": 0.12, "the_last_copy's_wavenumbers_cm-1": "80 127 225", "structure_Å": "Cl 5.96 6.06 1.87"}}, {"copies": 4, "per_nm²": 2.7, "each_further_copy_eV": {"rev-vdW-DF2": -2.55, "r²SCAN+rVV10": -2.72, "optB88-vdW": -2.6, "RPBE": -2.29, "range": "0.43 eV, 17% of their mean size (0.17 eV without RPBE)", "signs": "agree"}, "mean_of_all_copies_eV": {"rev-vdW-DF2": -2.59, "r²SCAN+rVV10": -2.76, "optB88-vdW": -2.63, "RPBE": -2.33}, "in_rev-vdW-DF2": {"copies_by_their_bonds": {"Cl to 2 Al": 4}, "bonds_to_the_slab_Å": {"Cl–Al": "2.37 to 2.41"}, "to_the_nearest_other_copy_Å": "4.27 to 5.18", "mean_bader_charge_e": -0.88, "work_function_eV": 4.62, "largest_move_of_a_slab_atom_Å": 0.14, "the_last_copy's_wavenumbers_cm-1": "79 127 231", "structure_Å": "Cl 5.96 6.06 1.89; Cl 0.89 7.08 1.68; Cl 9.97 10.06 1.87; Cl 1.99 2.02 1.89"}}, {"copies": 6, "per_nm²": 4.1, "each_further_copy_eV": {"rev-vdW-DF2": -2.25, "r²SCAN+rVV10": -2.39, "optB88-vdW": -2.3, "RPBE": -1.98, "range": "0.41 eV, 18% of their mean size (0.14 eV without RPBE)", "signs": "agree"}, "mean_of_all_copies_eV": {"rev-vdW-DF2": -2.48, "r²SCAN+rVV10": -2.63, "optB88-vdW": -2.52, "RPBE": -2.21}, "in_rev-vdW-DF2": {"copies_by_their_bonds": {"Cl to 2 Al": 6}, "bonds_to_the_slab_Å": {"Cl–Al": "2.37 to 2.40"}, "to_the_nearest_other_copy_Å": "4.25 to 4.26", "mean_bader_charge_e": -0.87, "work_function_eV": 4.81, "largest_move_of_a_slab_atom_Å": 0.14, "the_last_copy's_wavenumbers_cm-1": "66 105 219", "structure_Å": "Cl 6.01 6.01 1.87; Cl 0.88 7.08 1.70; Cl 9.98 10.06 1.87; Cl 2.03 1.97 1.87; Cl 9.04 3.04 1.70; Cl 4.86 11.12 1.70"}}, {"copies": 8, "per_nm²": 5.4, "each_further_copy_eV": {"rev-vdW-DF2": -2.23, "r²SCAN+rVV10": -2.39, "optB88-vdW": -2.26, "RPBE": -1.73, "range": "0.66 eV, 31% of their mean size (0.16 eV without RPBE)", "signs": "agree"}, "mean_of_all_copies_eV": {"rev-vdW-DF2": -2.41, "r²SCAN+rVV10": -2.57, "optB88-vdW": -2.46, "RPBE": -2.09}, "in_rev-vdW-DF2": {"copies_by_their_bonds": {"Cl to 2 Al": 6, "Cl to 2 Al and 1 Zr": 2}, "bonds_to_the_slab_Å": {"Cl–Al": "2.33 to 2.50", "Cl–Zr": "2.77 to 2.79"}, "to_the_nearest_other_copy_Å": "3.31 to 4.05", "mean_bader_charge_e": -0.86, "work_function_eV": 4.74, "largest_move_of_a_slab_atom_Å": 0.29, "the_last_copy_is_bonded": "Cl to 2 Al and 1 Zr", "the_last_copy's_wavenumbers_cm-1": "143 149 209", "structure_Å": "Cl 2.91 9.06 1.74; Cl 7.34 0.78 1.68; Cl 5.89 6.35 1.90; Cl 5.03 3.15 1.25; Cl 9.91 9.91 1.89; Cl 1.96 2.06 1.86; Cl 11.05 4.98 1.72; Cl 11.02 0.96 1.27"}}, {"copies": 10, "per_nm²": 6.8, "each_further_copy_eV": {"rev-vdW-DF2": -2.24, "r²SCAN+rVV10": -2.4, "optB88-vdW": -2.31, "RPBE": -1.83, "range": "0.57 eV, 26% of their mean size (0.16 eV without RPBE)", "signs": "agree"}, "mean_of_all_copies_eV": {"rev-vdW-DF2": -2.38, "r²SCAN+rVV10": -2.54, "optB88-vdW": -2.43, "RPBE": -2.04}, "in_rev-vdW-DF2": {"copies_by_their_bonds": {"Cl to 2 Al": 5, "Cl to 2 Al and 1 Zr": 3, "Cl to 1 Al": 2}, "bonds_to_the_slab_Å": {"Cl–Al": "2.18 to 2.54", "Cl–Zr": "2.75"}, "to_the_nearest_other_copy_Å": "3.29 to 3.82", "mean_bader_charge_e": -0.84, "work_function_eV": 5.14, "largest_move_of_a_slab_atom_Å": 0.34, "the_last_copy_is_bonded": "Cl to 2 Al", "the_last_copy's_wavenumbers_cm-1": "109 111 229", "structure_Å": "Cl 8.84 6.97 1.23; Cl 5.10 3.17 1.23; Cl -0.08 5.85 2.13; Cl 5.61 6.40 1.92; Cl 6.06 12.09 2.13; Cl 2.04 2.01 1.87; Cl 9.94 10.05 1.87; Cl 2.89 9.07 1.68; Cl 11.10 1.00 1.20; Cl 8.76 3.31 1.64"}}, {"copies": 12, "per_nm²": 8.2, "each_further_copy_eV": {"rev-vdW-DF2": -1.98, "r²SCAN+rVV10": -2.15, "optB88-vdW": -2.01, "RPBE": -1.42, "range": "0.73 eV, 39% of their mean size (0.17 eV without RPBE)", "signs": "agree"}, "mean_of_all_copies_eV": {"rev-vdW-DF2": -2.31, "r²SCAN+rVV10": -2.48, "optB88-vdW": -2.36, "RPBE": -1.93}, "in_rev-vdW-DF2": {"copies_by_their_bonds": {"Cl to 2 Al": 6, "Cl to 2 Al and 1 Zr": 4, "Cl to 1 Al": 2}, "bonds_to_the_slab_Å": {"Cl–Al": "2.17 to 2.60", "Cl–Zr": "2.70 to 2.74"}, "to_the_nearest_other_copy_Å": "3.08 to 3.65", "mean_bader_charge_e": -0.83, "work_function_eV": 5.13, "largest_move_of_a_slab_atom_Å": 0.39, "the_last_copy_is_bonded": "Cl to 2 Al and 1 Zr", "the_last_copy's_wavenumbers_cm-1": "133 165 216", "structure_Å": "Cl 2.90 5.00 1.19; Cl 11.14 1.21 1.21; Cl 2.28 1.83 1.93; Cl 5.97 6.06 1.85; Cl 9.65 10.31 1.93; Cl 0.77 10.95 1.20; Cl 6.32 0.17 2.10; Cl 3.76 9.51 2.00; Cl 0.74 7.61 1.65; Cl 8.47 3.13 1.71; Cl 11.43 4.63 1.63; Cl 9.05 7.13 1.22"}}, {"copies": 14, "per_nm²": 9.5, "each_further_copy_eV": {"rev-vdW-DF2": -1.74, "r²SCAN+rVV10": -1.94, "optB88-vdW": -1.73, "RPBE": -1.1, "range": "0.84 eV, 52% of their mean size (0.21 eV without RPBE)", "signs": "agree"}, "mean_of_all_copies_eV": {"rev-vdW-DF2": -2.23, "r²SCAN+rVV10": -2.4, "optB88-vdW": -2.27, "RPBE": -1.82}, "in_rev-vdW-DF2": {"copies_by_their_bonds": {"Cl to 2 Al and 1 Zr": 6, "Cl to 2 Al": 6, "Cl to 1 Al": 2}, "bonds_to_the_slab_Å": {"Cl–Al": "2.19 to 2.49", "Cl–Zr": "2.71 to 2.73"}, "to_the_nearest_other_copy_Å": "3.10 to 3.33", "mean_bader_charge_e": -0.82, "work_function_eV": 5.06, "largest_move_of_a_slab_atom_Å": 0.24, "the_last_copy_is_bonded": "Cl to 2 Al", "the_last_copy's_wavenumbers_cm-1": "107 146 243", "structure_Å": "Cl 5.07 2.91 1.21; Cl 0.94 11.05 1.21; Cl 9.00 7.05 1.18; Cl 9.58 3.91 1.99; Cl 4.63 -0.58 1.60; Cl 12.15 6.51 1.99; Cl 1.94 2.07 1.92; Cl 9.95 10.09 1.92; Cl 5.97 6.05 1.92; Cl 2.90 5.14 1.20; Cl 11.00 1.05 1.20; Cl 6.79 9.22 1.24; Cl 7.63 0.86 1.64; Cl 3.03 8.52 1.64"}}, {"copies": 15, "per_nm²": 10.2, "each_further_copy_eV": {"rev-vdW-DF2": -1.74, "r²SCAN+rVV10": -1.83, "optB88-vdW": -1.74, "RPBE": -1.01, "range": "0.82 eV, 52% of their mean size (0.09 eV without RPBE)", "signs": "agree"}, "mean_of_all_copies_eV": {"rev-vdW-DF2": -2.2, "r²SCAN+rVV10": -2.36, "optB88-vdW": -2.23, "RPBE": -1.76}, "in_rev-vdW-DF2": {"copies_by_their_bonds": {"Cl to 2 Al": 9, "Cl to 2 Al and 1 Zr": 6}, "bonds_to_the_slab_Å": {"Cl–Al": "2.31 to 2.47", "Cl–Zr": "2.73"}, "to_the_nearest_other_copy_Å": "3.15 to 3.31", "mean_bader_charge_e": -0.83, "work_function_eV": 4.87, "largest_move_of_a_slab_atom_Å": 0.24, "the_last_copy_is_bonded": "Cl to 2 Al and 1 Zr", "the_last_copy's_wavenumbers_cm-1": "152 189 215", "structure_Å": "Cl 5.96 6.06 1.90; Cl 9.94 10.10 1.90; Cl 0.35 7.61 1.61; Cl 8.50 3.57 1.61; Cl 11.58 4.52 1.61; Cl 5.10 2.94 1.25; Cl 0.92 11.02 1.25; Cl 3.42 8.56 1.61; Cl 7.60 0.48 1.61; Cl 11.01 1.10 1.25; Cl 2.85 5.15 1.25; Cl 4.32 11.65 1.61; Cl 1.99 2.02 1.90; Cl 6.83 9.19 1.25; Cl 9.07 6.98 1.25"}}, {"copies": 17, "per_nm²": 11.6, "mean_of_all_copies_eV": {"rev-vdW-DF2": -2.04, "r²SCAN+rVV10": -2.18, "optB88-vdW": -2.09, "RPBE": -1.59}, "in_rev-vdW-DF2": {"copies_by_their_bonds": {"Cl to 2 Al": 8, "Cl to 2 Al and 1 Zr": 5, "Cl to 1 Al": 2, "Cl to 1 Al and 1 Zr": 1, "Cl to 3 Al and 1 Zr": 1}, "bonds_to_the_slab_Å": {"Cl–Al": "2.13 to 2.82", "Cl–Zr": "2.59 to 2.75"}, "to_the_nearest_other_copy_Å": "2.95 to 3.33", "mean_bader_charge_e": -0.82, "work_function_eV": 5.23, "largest_move_of_a_slab_atom_Å": 1.73, "the_last_copy_is_bonded": "Cl to 2 Al", "the_last_copy's_wavenumbers_cm-1": "137 212 255", "structure_Å": "Cl 0.78 10.95 1.18; Cl 2.47 1.85 1.93; Cl 4.20 8.12 2.36; Cl 5.82 1.63 1.05; Cl 0.90 7.64 1.75; Cl 8.33 3.17 2.74; Cl 8.72 0.86 0.38; Cl 11.49 1.53 1.22; Cl 7.58 8.07 2.96; Cl 2.67 4.95 1.15; Cl 9.89 10.73 2.17; Cl 5.64 5.29 2.23; Cl 9.98 8.22 0.62; Cl 11.19 4.88 1.68; Cl 7.98 6.03 0.51; Cl 3.82 11.19 1.71; Cl 7.06 -0.89 2.70"}}], "denser_layers": "With 18 copies DFT's relaxations left no such layer: one of the slab's atoms left its site (2 starts). So the last row is where the search ended, and a real layer may saturate before or after it.", "lower_structures": ["In rev-vdW-DF2, with 17 in the cell, a start in which one of the slab's atoms left its site ended 2.39 eV a cell lower, so that layer is at best metastable."], "whether_the_methods_agree_on_further_copies": {"margin_eV": 0.05, "on_each_member's_sign": {"agree": 8, "disagree": 0}, "on_each_pair's_order": {"agree": 24, "disagree": 0, "too_close_to_tell": 4}}, "doubts": ["Some of these results are doubtful; see the notes after them."], "notes_on_the_results": {"doubts": ["With 17 in the cell, atoms of the slab move by up to 1.7 Å, which the listed structures don't show. So those energies include a lifting of atoms or a rebuilding of the face, which wasn't searched for itself. They can lie several eV a cell above the lowest, so no further copy's energy is listed between such a row and the next."]}, "run_times": ["a search for a fragment's layers with the learned potential PET-MAD (104 atoms): 2,812 s on 16 vCPUs (AMD EPYC).", "anneals by molecular dynamics, and relaxations with a learned potential, and not DFT, 10 runs (85 to 102 atoms): 94 to 154 s each on one shared H100.", "relaxations with a learned potential, and not DFT, 10 runs (85 to 102 atoms): 1 to 2 s each on one shared H100.", "rev-vdW-DF2 relaxation of a slab in our DFT code, 36 runs (84 to 102 atoms): 31 to 587 s each on 16 vCPUs (AMD EPYC, Intel Xeon).", "rev-vdW-DF2 single point on a slab in our DFT code, with a search for lower electronic states, 11 runs (84 to 101 atoms): 63 to 637 s each on 16 vCPUs (AMD EPYC, Intel Xeon).", "r²SCAN+rVV10 single point on a slab in our DFT code, with a search for lower electronic states, 10 runs (84 to 101 atoms): 99 to 271 s each on 16 vCPUs (AMD EPYC, Intel Xeon).", "optB88-vdW single point on a slab in our DFT code, with a search for lower electronic states, 10 runs (84 to 101 atoms): 45 to 134 s each on 16 vCPUs (AMD EPYC, Intel Xeon).", "RPBE single point on a slab in our DFT code, with a search for lower electronic states, 10 runs (84 to 101 atoms): 25 to 94 s each on 16 vCPUs (AMD EPYC, Intel Xeon).", "rev-vdW-DF2 force constants of an adsorbate by finite differences in our DFT code, 9 runs (85 to 101 atoms): 79 to 351 s each on 16 vCPUs (AMD EPYC, Intel Xeon)."]}